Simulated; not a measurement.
{"series": "Guests in place of Ru at the coincidence interface of RuAl(110) with Si-terminated 3C-SiC(111)", "what_changes": "the guest", "about": "These values are gathered from the members' own records, and the series may have further members that aren't given here. A pair of members is compared in the methods that have both. The methods disagree on it if two put it in opposite orders, each by more than any stated margin, and it's otherwise too close to tell if one is within that margin. Signs are counted likewise. A percentage is null where the mean size is within the margin. Agreement between methods doesn't show that they're right.", "quantities": [{"quantity": "segregation energy, in eV: the guest's lowest form at the interface less its lowest in the bulk, so negative where it's bound", "methods_and_checks": [{"for": ["Al in place of Ru", "Si in place of Ru", "P in place of Ru"], "about": "r²SCAN relaxations, from a learned potential's search, with the other methods as single points on those structures, scaled to their own lattices. They're at 0 K, with one guest in a small periodic cell. A guest is kept to its named sort of site, in the bulk too, though it may prefer another. In our tests on 6 cases at interfaces, twice the area moved the lowest segregation energy by 0.04 eV on average (8% of the mean size, and at most 0.11 eV), and the change in the work of separation by 0.07 eV on average (8% of the mean size, and at most 0.18 eV). Harder searches on other potentials found a form over 0.05 eV lower, in the bulk or at the interface, in none of 20 random cases, and on the faces in 4 of 20. None of those tests had a compound wire or SiO2. The perfect crystal's energy, from which a segregation energy counts, is corrected to a cell of 432 sites, by r²SCAN's change there, in every method. Too few measurements could be compared to pass or fail our segregation energies at interfaces. Against the only one, a loosely measured enthalpy at Al's interface with Al₂O₃, r²SCAN bound the guest too weakly, by 57% of the measured size."}, {"for": ["S in place of Ru", "Cl in place of Ru", "Ti in place of Ru", "Ni in place of Ru", "Cu in place of Ru", "Mo in place of Ru", "W in place of Ru"], "about": "r²SCAN relaxations, from a learned potential's search, with the other methods as single points on those structures, scaled to their own lattices. They're at 0 K, with one guest in a small periodic cell. A guest is kept to its named sort of site, in the bulk too, though it may prefer another. In our tests on 6 cases at interfaces, twice the area moved the lowest segregation energy by 0.04 eV on average (8% of the mean size, and at most 0.11 eV), and the change in the work of separation by 0.07 eV on average (8% of the mean size, and at most 0.18 eV). Harder searches on other potentials found a form over 0.05 eV lower, in the bulk or at the interface, in none of 20 random cases, and on the faces in 4 of 20. None of those tests had a compound wire or SiO2. Too few measurements could be compared to pass or fail our segregation energies at interfaces. Against the only one, a loosely measured enthalpy at Al's interface with Al₂O₃, r²SCAN bound the guest too weakly, by 57% of the measured size."}, {"for": ["Mn in place of Ru", "Co in place of Ru"], "about": "r²SCAN relaxations, from a learned potential's search, with the other methods as single points on those structures, scaled to their own lattices. They're at 0 K, with one guest in a small periodic cell. A guest is kept to its named sort of site, in the bulk too, though it may prefer another. In our tests on 6 cases at interfaces, twice the area moved the lowest segregation energy by 0.04 eV on average (8% of the mean size, and at most 0.11 eV), and the change in the work of separation by 0.07 eV on average (8% of the mean size, and at most 0.18 eV). Harder searches on other potentials found a form over 0.05 eV lower, in the bulk or at the interface, in none of 20 random cases, and on the faces in 4 of 20. None of those tests had a compound wire or SiO2. Too few measurements could be compared to pass or fail our segregation energies at interfaces. Against the only one, a loosely measured enthalpy at Al's interface with Al₂O₃, r²SCAN bound the guest too weakly, by 57% of the measured size."}], "members": [{"member": "Al in place of Ru", "note": "In r²SCAN, at the interface, the cell without the guest is magnetic, which may be an artefact.", "r²SCAN": -0.29, "PBEsol": -0.4, "RPBE": -0.37}, {"member": "Si in place of Ru", "note": "In r²SCAN, at the interface, the cell without the guest is magnetic, which may be an artefact.", "r²SCAN": -0.65, "PBEsol": -0.67, "RPBE": -0.67}, {"member": "P in place of Ru", "note": "In r²SCAN, at the interface, the cell without the guest is magnetic, which may be an artefact.", "r²SCAN": -0.91, "PBEsol": -0.9, "RPBE": -0.85}, {"member": "S in place of Ru", "note": "In r²SCAN, at the interface, the cell without the guest is magnetic, which may be an artefact.", "r²SCAN": -1.41, "PBEsol": -1.21, "RPBE": -1.33}, {"member": "Cl in place of Ru", "note": "In r²SCAN, at the interface, the cell without the guest is magnetic, which may be an artefact.", "r²SCAN": -1.89, "PBEsol": -1.67, "RPBE": -1.76}, {"member": "Ti in place of Ru", "note": "In r²SCAN, at the interface, the cell without the guest is magnetic, which may be an artefact.", "r²SCAN": -0.39, "PBEsol": -0.56, "RPBE": -0.46}, {"member": "Mn in place of Ru", "r²SCAN": -0.16, "PBEsol": -0.17, "RPBE": -0.16}, {"member": "Co in place of Ru", "r²SCAN": -0.26, "RPBE": -0.03}, {"member": "Ni in place of Ru", "r²SCAN": -0.19, "PBEsol": -0.24, "RPBE": -0.18}, {"member": "Cu in place of Ru", "note": "In r²SCAN, at the interface, the cell without the guest is magnetic, which may be an artefact.", "r²SCAN": -0.33, "PBEsol": -0.42, "RPBE": -0.35}, {"member": "Mo in place of Ru", "note": "In r²SCAN, at the interface, the cell without the guest is magnetic, which may be an artefact.", "r²SCAN": -0.52, "PBEsol": -0.64, "RPBE": -0.55}, {"member": "W in place of Ru", "note": "In r²SCAN, at the interface, the cell without the guest is magnetic, which may be an artefact.", "r²SCAN": -0.18, "PBEsol": -0.35, "RPBE": -0.22}], "agreement": {"margin": 0.05, "RPBE against r²SCAN": {"on_each_member's_sign": {"agree": 11, "disagree": 0, "too_close_to_tell": 1}, "on_each_pair's_order": {"agree": 58, "disagree": 3, "too_close_to_tell": 5}, "mean_difference": 0.0208, "mean_absolute_difference_as_percent_of_the_mean_size": 10.7, "mean_absolute_difference_in_changes_between_members_as_percent_of_their_mean_size": 17.5}, "PBEsol against r²SCAN": {"on_each_member's_sign": {"agree": 11, "disagree": 0}, "on_each_pair's_order": {"agree": 49, "disagree": 0, "too_close_to_tell": 6}, "mean_difference": -0.0282, "mean_absolute_difference_as_percent_of_the_mean_size": 16.9, "mean_absolute_difference_in_changes_between_members_as_percent_of_their_mean_size": 24.6}}}, {"quantity": "change in the ideal work of separation, in eV for each guest, when the interface is parted into two free faces, with the guest on the face of the wire", "methods_and_checks": [{"for": ["Al in place of Ru", "Si in place of Ru", "P in place of Ru", "S in place of Ru", "Cl in place of Ru", "Ti in place of Ru", "Cu in place of Ru", "Mo in place of Ru", "W in place of Ru"], "about": "r²SCAN relaxations, from a learned potential's search, with the other methods as single points on those structures, scaled to their own lattices. They're at 0 K, with one guest in a small periodic cell. A guest is kept to its named sort of site, in the bulk too, though it may prefer another. In our tests on 6 cases at interfaces, twice the area moved the lowest segregation energy by 0.04 eV on average (8% of the mean size, and at most 0.11 eV), and the change in the work of separation by 0.07 eV on average (8% of the mean size, and at most 0.18 eV). Harder searches on other potentials found a form over 0.05 eV lower, in the bulk or at the interface, in none of 20 random cases, and on the faces in 4 of 20. None of those tests had a compound wire or SiO2. This sort missed its lab check, of the sign of a guest's effect on adhesion. With the guest in the lowest form that counted on either face, r²SCAN (in some cases r²SCAN+rVV10) had the right sign in 12 of 13 cases where it lowers a measured adhesion, and in 6 of 11 where it raises one (3 of 11 before we found values on oxides' faces unsound, and stopped counting them). With the guest kept on the wire's face those were 9 of 13 and 9 of 11. Most of the measurements are loose, and a bare face can be far more reactive than a real one."}, {"for": ["Mn in place of Ru", "Co in place of Ru"], "about": "r²SCAN relaxations, from a learned potential's search, with the other methods as single points on those structures, scaled to their own lattices. They're at 0 K, with one guest in a small periodic cell. A guest is kept to its named sort of site, in the bulk too, though it may prefer another. In our tests on 6 cases at interfaces, twice the area moved the lowest segregation energy by 0.04 eV on average (8% of the mean size, and at most 0.11 eV), and the change in the work of separation by 0.07 eV on average (8% of the mean size, and at most 0.18 eV). Harder searches on other potentials found a form over 0.05 eV lower, in the bulk or at the interface, in none of 20 random cases, and on the faces in 4 of 20. None of those tests had a compound wire or SiO2. This sort missed its lab check, of the sign of a guest's effect on adhesion. With the guest in the lowest form that counted on either face, r²SCAN (in some cases r²SCAN+rVV10) had the right sign in 12 of 13 cases where it lowers a measured adhesion, and in 6 of 11 where it raises one (3 of 11 before we found values on oxides' faces unsound, and stopped counting them). With the guest kept on the wire's face those were 9 of 13 and 9 of 11. Most of the measurements are loose, and a bare face can be far more reactive than a real one."}], "members": [{"member": "Al in place of Ru", "note": "In r²SCAN, at the interface, the cell without the guest is magnetic, which may be an artefact. In r²SCAN, PBEsol and RPBE, on the faces, the cell without the guest is magnetic, and the guest can change its moments. ", "r²SCAN": -0.7, "PBEsol": -0.76, "RPBE": -0.58}, {"member": "Si in place of Ru", "note": "In r²SCAN, at the interface, the cell without the guest is magnetic, which may be an artefact. In r²SCAN, PBEsol and RPBE, on the faces, the cell without the guest is magnetic, and the guest can change its moments. ", "r²SCAN": -0.78, "PBEsol": -0.84, "RPBE": -0.67}, {"member": "P in place of Ru", "note": "In r²SCAN, at the interface, the cell without the guest is magnetic, which may be an artefact. In r²SCAN, PBEsol and RPBE, on the faces, the cell without the guest is magnetic, and the guest can change its moments. ", "r²SCAN": -1.11, "PBEsol": -1.11, "RPBE": -0.99}, {"member": "S in place of Ru", "note": "In r²SCAN, at the interface, the cell without the guest is magnetic, which may be an artefact. In r²SCAN, PBEsol and RPBE, on the faces, the cell without the guest is magnetic, and the guest can change its moments. ", "r²SCAN": -1.41, "PBEsol": -1.45, "RPBE": -1.39}, {"member": "Cl in place of Ru", "note": "In r²SCAN, at the interface, the cell without the guest is magnetic, which may be an artefact. In r²SCAN, PBEsol and RPBE, on the faces, the cell without the guest is magnetic, and the guest can change its moments. ", "r²SCAN": -2.8, "PBEsol": -2.74, "RPBE": -2.76}, {"member": "Ti in place of Ru", "note": "In r²SCAN, at the interface, the cell without the guest is magnetic, which may be an artefact. In r²SCAN, PBEsol and RPBE, on the faces, the cell without the guest is magnetic, and the guest can change its moments. ", "r²SCAN": -0.51, "PBEsol": -0.43, "RPBE": -0.38}, {"member": "Mn in place of Ru", "r²SCAN": -0.41, "PBEsol": -0.22, "RPBE": -0.25}, {"member": "Co in place of Ru", "r²SCAN": 0.06}, {"member": "Cu in place of Ru", "note": "In r²SCAN, at the interface, the cell without the guest is magnetic, which may be an artefact. In r²SCAN, PBEsol and RPBE, on the faces, the cell without the guest is magnetic, and the guest can change its moments. ", "r²SCAN": -0.15, "PBEsol": -0.18, "RPBE": -0.18}, {"member": "Mo in place of Ru", "note": "In r²SCAN, at the interface, the cell without the guest is magnetic, which may be an artefact. In r²SCAN, PBEsol and RPBE, on the faces, the cell without the guest is magnetic, and the guest can change its moments. ", "r²SCAN": -0.41, "PBEsol": -0.33, "RPBE": -0.32}, {"member": "W in place of Ru", "note": "In r²SCAN, at the interface, the cell without the guest is magnetic, which may be an artefact. In r²SCAN, PBEsol and RPBE, on the faces, the cell without the guest is magnetic, and the guest can change its moments. ", "r²SCAN": -0.81, "PBEsol": -0.69, "RPBE": -0.71}]}, {"quantity": "change in the ideal work of separation, in eV for each guest, when the interface is parted into two free faces, with the guest on the face of the other material", "methods_and_checks": [{"for": ["Al in place of Ru", "Si in place of Ru", "P in place of Ru", "S in place of Ru", "Cl in place of Ru", "Ti in place of Ru", "Cu in place of Ru", "Mo in place of Ru", "W in place of Ru"], "about": "r²SCAN relaxations, from a learned potential's search, with the other methods as single points on those structures, scaled to their own lattices. They're at 0 K, with one guest in a small periodic cell. A guest is kept to its named sort of site, in the bulk too, though it may prefer another. In our tests on 6 cases at interfaces, twice the area moved the lowest segregation energy by 0.04 eV on average (8% of the mean size, and at most 0.11 eV), and the change in the work of separation by 0.07 eV on average (8% of the mean size, and at most 0.18 eV). Harder searches on other potentials found a form over 0.05 eV lower, in the bulk or at the interface, in none of 20 random cases, and on the faces in 4 of 20. None of those tests had a compound wire or SiO2. This sort missed its lab check, of the sign of a guest's effect on adhesion. With the guest in the lowest form that counted on either face, r²SCAN (in some cases r²SCAN+rVV10) had the right sign in 12 of 13 cases where it lowers a measured adhesion, and in 6 of 11 where it raises one (3 of 11 before we found values on oxides' faces unsound, and stopped counting them). With the guest kept on the wire's face those were 9 of 13 and 9 of 11. Most of the measurements are loose, and a bare face can be far more reactive than a real one."}, {"for": ["Co in place of Ru"], "about": "r²SCAN relaxations, from a learned potential's search, with the other methods as single points on those structures, scaled to their own lattices. They're at 0 K, with one guest in a small periodic cell. A guest is kept to its named sort of site, in the bulk too, though it may prefer another. In our tests on 6 cases at interfaces, twice the area moved the lowest segregation energy by 0.04 eV on average (8% of the mean size, and at most 0.11 eV), and the change in the work of separation by 0.07 eV on average (8% of the mean size, and at most 0.18 eV). Harder searches on other potentials found a form over 0.05 eV lower, in the bulk or at the interface, in none of 20 random cases, and on the faces in 4 of 20. None of those tests had a compound wire or SiO2. This sort missed its lab check, of the sign of a guest's effect on adhesion. With the guest in the lowest form that counted on either face, r²SCAN (in some cases r²SCAN+rVV10) had the right sign in 12 of 13 cases where it lowers a measured adhesion, and in 6 of 11 where it raises one (3 of 11 before we found values on oxides' faces unsound, and stopped counting them). With the guest kept on the wire's face those were 9 of 13 and 9 of 11. Most of the measurements are loose, and a bare face can be far more reactive than a real one."}], "members": [{"member": "Al in place of Ru", "note": "In r²SCAN, at the interface, the cell without the guest is magnetic, which may be an artefact. In r²SCAN, PBEsol and RPBE, on the faces, the cell without the guest is magnetic, and the guest can change its moments. ", "r²SCAN": -0.09, "PBEsol": -0.48, "RPBE": -0.33}, {"member": "Si in place of Ru", "note": "In r²SCAN, at the interface, the cell without the guest is magnetic, which may be an artefact. In r²SCAN, PBEsol and RPBE, on the faces, the cell without the guest is magnetic, and the guest can change its moments. ", "r²SCAN": -0.36, "PBEsol": -0.57, "RPBE": -0.52}, {"member": "P in place of Ru", "note": "In r²SCAN, at the interface, the cell without the guest is magnetic, which may be an artefact. In r²SCAN, PBEsol and RPBE, on the faces, the cell without the guest is magnetic, and the guest can change its moments. ", "r²SCAN": -1.53, "PBEsol": -1.73, "RPBE": -1.8}, {"member": "S in place of Ru", "note": "In r²SCAN, at the interface, the cell without the guest is magnetic, which may be an artefact. In r²SCAN, PBEsol and RPBE, on the faces, the cell without the guest is magnetic, and the guest can change its moments. ", "r²SCAN": -2.32, "PBEsol": -2.51, "RPBE": -2.35}, {"member": "Cl in place of Ru", "note": "In r²SCAN, at the interface, the cell without the guest is magnetic, which may be an artefact. In r²SCAN, PBEsol and RPBE, on the faces, the cell without the guest is magnetic, and the guest can change its moments. ", "r²SCAN": -3.56, "PBEsol": -3.51, "RPBE": -3.57}, {"member": "Ti in place of Ru", "note": "In r²SCAN, at the interface, the cell without the guest is magnetic, which may be an artefact. In r²SCAN, PBEsol and RPBE, on the faces, the cell without the guest is magnetic, and the guest can change its moments. ", "r²SCAN": 0.8, "PBEsol": 0.67, "RPBE": 0.66}, {"member": "Co in place of Ru", "r²SCAN": 1.0, "RPBE": 0.66}, {"member": "Cu in place of Ru", "note": "In r²SCAN, at the interface, the cell without the guest is magnetic, which may be an artefact. In r²SCAN, PBEsol and RPBE, on the faces, the cell without the guest is magnetic, and the guest can change its moments. ", "r²SCAN": 1.31, "PBEsol": 0.99, "RPBE": 0.82}, {"member": "Mo in place of Ru", "note": "In r²SCAN, at the interface, the cell without the guest is magnetic, which may be an artefact. In r²SCAN, PBEsol and RPBE, on the faces, the cell without the guest is magnetic, and the guest can change its moments. ", "r²SCAN": 1.13, "PBEsol": 1.35, "RPBE": 1.12}, {"member": "W in place of Ru", "note": "In r²SCAN, at the interface, the cell without the guest is magnetic, which may be an artefact. In r²SCAN, PBEsol and RPBE, on the faces, the cell without the guest is magnetic, and the guest can change its moments. ", "r²SCAN": 2.05, "PBEsol": 1.89, "RPBE": 1.81}], "agreement": {"margin": 0.05, "all methods": {"on_each_member's_sign": {"agree": 10, "disagree": 0}, "on_each_pair's_order": {"agree": 43, "disagree": 1, "too_close_to_tell": 1}}, "RPBE against r²SCAN": {"on_each_member's_sign": {"agree": 10, "disagree": 0}, "on_each_pair's_order": {"agree": 43, "disagree": 1, "too_close_to_tell": 1}, "mean_difference": -0.193, "mean_absolute_difference_as_percent_of_the_mean_size": 13.6, "mean_absolute_difference_in_changes_between_members_as_percent_of_their_mean_size": 8.7}, "PBEsol against r²SCAN": {"on_each_member's_sign": {"agree": 9, "disagree": 0}, "on_each_pair's_order": {"agree": 35, "disagree": 1}, "mean_difference": -0.148, "mean_absolute_difference_as_percent_of_the_mean_size": 14.2, "mean_absolute_difference_in_changes_between_members_as_percent_of_their_mean_size": 9.4}}}]}